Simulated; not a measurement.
{"step": "cyclo[C(C(C)(CH2))CCHC(CH3)(O)CHCH]* → cyclo[C(C(C)(CH2))CCC(CH3)(O)CHCH]* + H*", "face": "Ru(10-11)", "about": "Part of a network of reactions for the thermal atomic layer deposition of Ru on itself. The slab was cut from the crystal at rev-vdW-DF2's lattice (a = 2.711, c = 4.276 Å), and is 6.5 Å thick, with its lowest 50% of atoms held. In rev-vdW-DF2 its surface energy is 10% above that of the lowest face that was tried, (0001). In rev-vdW-DF2's tests of this slab with Cl, CO and an adatom, a finer k-mesh than the energies' moved an energy of adsorption by up to 0.02 eV (1.0%), a wider cell (where the site was the same) by 0.008 eV (0.4%), and more held layers by 0.09 eV (4.8%), where the percentages are of those energies' mean size.", "method": "Plane-wave PAW DFT in our DFT code. rev-vdW-DF2 made the structures and vibrations, from starts that learned potentials proposed, and r²SCAN+rVV10, optB88-vdW and RPBE are single points on those structures. optB88-vdW is close kin to rev-vdW-DF2, so their agreement shows little, and RPBE has no dispersion, so it binds large fragments too weakly. A star marks what is adsorbed. Each fragment is alone in its cell on a clean face, where a film that grows is crowded and rough. Energies are electronic, with no zero-point energy unless they say so. The slab is Ru96, with its lowest 48 atoms held, in a cell of 1.59 nm² by 25 Å, with a dipole correction. Its k-mesh is 2×2 shifted for structures and 2×2 shifted for energies, which are extrapolated from a Gaussian smearing of 0.2 eV. Each energy had a search for lower electronic states. rev-vdW-DF2's also tested for a magnet, and the other methods have spin only where it found one. Wavenumbers are with the slab held still, so by the reduced mass the stretch of a bond to one of its atoms is too low, by up to about half where that atom is much the lighter. Reactants and products are each at their lowest found, and apart, from runs that aren't among those timed here. Atoms count as bonded within 1.22 times the sum of their covalent radii plus 0.1 Å, and hollows of different stacking aren't told apart.", "search": "The learned potential PET-MAD began 18 scans and 40 guesses with the bonds half made, and refined the lowest, which it also tried at 24 other places. Another learned potential climbed from 32 copies of the lowest tops. DFT tried 1 of the lowest paths, and a lower one may exist. Moves between sites and conformers are taken to be faster than the step. One calculator jumped between all these structures, which is the likely cause of any warning on its trajectory's energy.", "known_errors": ["Against 15 barriers of small molecules on Ru, Rh, Ir and NiAl, derived from measurements (three are those of functionals that match molecular beams, one of them RPBE), the mean absolute error was 0.41 eV (46% of the mean size) in rev-vdW-DF2, 0.50 (55%) in r²SCAN+rVV10, 0.35 (39%) in optB88-vdW and 0.16 (18%) in RPBE. On average rev-vdW-DF2 put the 7 from the gas 0.56 eV (77%) too low, the 5 splittings on the surface 0.29 eV (31%) too low and the 3 recombinations 0.28 eV (22%) too high. In rev-vdW-DF2, 29 differences between them of over 0.2 eV (0.87 on average) were 58% off, and 86% had the right sign. So rev-vdW-DF2 missed our pass mark (0.2 eV and 25%, with differences under 50% off and 85% right in sign). RPBE met it. Trends between faces are barely tested. No measured case had a halogen, a precursor or a large ligand, or was on Mo or a silicide.", "A random 162 steps were searched again on PET-MAD alone, about three times as hard and from another seed. In rev-vdW-DF2 its top was over 0.1 eV lower (about 14% of a typical barrier) in 24, and that much higher in 11. Only 10 of the lower ones were converged saddles that lead to the products, and those were at most 0.5 eV lower.", "As a test of the program alone, VASP made r²SCAN+rVV10 single points on the same structures for 1099 steps of smaller fragments without spin. Its barriers differed from our DFT code's by a mean 0.004 eV (0.6% of their mean size), and by at most 0.03."], "outcome": "The top is a saddle that was converged on DFT's forces, with a negative curvature along its mode. DFT relaxations from its two sides gave the structures before and after it. Those could stop at 0.05 eV/Å, so either may be a shelf and no true minimum.", "top_above_the_reactants_eV": {"rev-vdW-DF2": 0.6, "r²SCAN+rVV10": 0.64, "optB88-vdW": 0.63, "RPBE": 0.62, "range": "0.04 eV, 6% of their mean size (0.04 eV without RPBE)"}, "reaction_energy_eV": {"rev-vdW-DF2": -0.12, "r²SCAN+rVV10": -0.16, "optB88-vdW": -0.06, "RPBE": -0.1, "range": "0.10 eV, 91% of their mean size (0.10 eV without RPBE)", "signs": "agree"}, "rates": {"about": "By transition-state theory, at kT/h over the highest in free energy of the top and the two sides, with no tunnelling, diffusion or count of equivalent paths. Where two fragments meet, a constant is per site, and is to be multiplied by both coverages. The adsorbate's atoms vibrate harmonically on a rigid slab, with imaginary modes and those under 50 cm⁻¹ raised to that, which understates the entropy of what is loosely bound.", "°C": [200, 300, 400], "forward": {"rev-vdW-DF2_zero_point_change_to_the_top_eV": -0.15, "rev-vdW-DF2_prefactor_over_the_top_at_300_°C_per_s": "1.2e+13", "log10_rate_constant_per_s": {"rev-vdW-DF2": [8.2, 9.1, 9.8], "r²SCAN+rVV10": [7.8, 8.8, 9.5], "optB88-vdW": [7.8, 8.8, 9.5], "RPBE": [7.9, 8.9, 9.6], "range": [0.4, 0.3, 0.3], "range_without_RPBE": [0.4, 0.3, 0.3]}}, "backward": {"rev-vdW-DF2_zero_point_change_to_the_top_eV": -0.03, "rev-vdW-DF2_prefactor_over_the_top_at_300_°C_per_s": "1.3e+13", "log10_rate_constant_per_s": {"rev-vdW-DF2": [5.7, 7.0, 8.0], "r²SCAN+rVV10": [4.9, 6.4, 7.4], "optB88-vdW": [5.9, 7.3, 8.2], "RPBE": [5.7, 7.1, 8.0], "range": [1.0, 0.9, 0.8], "range_without_RPBE": [1.0, 0.9, 0.8]}}}, "in_rev-vdW-DF2": {"apart": {"cyclo[C(C(C)(CH2))CCHC(CH3)(O)CHCH]*": "C to 4 Ru; C to 1 Ru (×5); C to 2 Ru (×2); O to 2 Ru", "cyclo[C(C(C)(CH2))CCC(CH3)(O)CHCH]*": "C to 4 Ru; C to 1 Ru (×5); C to 2 Ru (×2); O to 2 Ru", "H*": "H to 3 Ru"}, "along_the_path": {"before": {"eV_against_the_top_on_the_structures_mesh": -0.61, "parting_C8–H9_Å": 1.13, "bonded": "C to 4 Ru; C to 1 Ru (×5); C to 2 Ru (×2); O to 2 Ru"}, "top": {"eV_against_the_top_on_the_structures_mesh": 0.0, "parting_C8–H9_Å": 1.67, "bonded": "C to 4 Ru; C to 1 Ru (×5); C to 2 Ru (×2); H to 1 Ru; O to 2 Ru"}, "after": {"eV_against_the_top_on_the_structures_mesh": -0.65, "parting_C8–H9_Å": 2.92, "bonded": "C to 4 Ru; C to 1 Ru (×5); C to 2 Ru (×2); H to 2 Ru; O to 2 Ru"}}, "at_the_top": {"bonds_to_the_slab_Å": {"C1–Ru(s)": [2.14, 2.16, 2.17, 2.2], "C2–Ru(s)": [2.12], "C3–Ru(s)": [2.2], "C6–Ru(s)": [2.25], "C7–Ru(s)": [2.08, 2.22], "C8–Ru(s)": [2.08, 2.19], "H9–Ru(s)": [1.68], "O15–Ru(s)": [2.04, 2.18], "C16–Ru(s)": [2.14], "C18–Ru(s)": [2.33]}, "own_bonds_Å": {"C1–C2": 1.49, "C2–C3": 1.48, "C2–C6": 1.48, "C6–C7": 1.47, "C7–C8": 1.43, "C8–C10": 1.54, "C10–C11": 1.53, "C10–O15": 1.47, "C10–C16": 1.54, "C6–C18": 1.48, "C16–C18": 1.45}, "bader_charge_e": -1.95, "bader_charges_e": {"C1": -0.57, "C2": -0.06, "C3": -0.17, "C6": -0.08, "C7": -0.26, "C8": -0.25, "C10": 0.47, "C11": 0.03, "O15": -0.94, "C16": -0.13, "C18": -0.14}, "work_function_eV": {"clean": 5.2, "with_it": 4.67}, "d_band_centre_of_the_bonded_atoms_when_clean_eV": -1.37, "largest_move_of_a_slab_atom_Å": 0.2, "wavenumbers_cm-1": "875i 144 161 186 210 235 249 283 305 344 356 361 381 428 437 468 476 495 540 548 569 581 593 636 646 677 721 782 802 850 891 906 924 937 1012 1027 1050 1085 1137 1158 1189 1226 1248 1304 1325 1347 1374 1422 1432 1753 2943 2951 2975 3002 3017 3022 3023", "structure_Å": "C1 0.00 0.00 0.93; C2 1.26 -0.08 1.71; C3 1.86 -1.39 2.02; H4 1.14 -2.12 2.41; H5 2.77 -1.34 2.64; C6 2.07 1.16 1.71; C7 3.51 1.16 1.45; C8 4.29 2.36 1.49; H9 5.91 2.18 1.86; C10 3.78 3.63 2.19; C11 4.26 3.72 3.64; H12 5.36 3.74 3.67; H13 3.90 2.86 4.22; H14 3.88 4.64 4.10; O15 4.29 4.83 1.52; C16 2.25 3.67 2.09; H17 1.82 4.46 2.73; C18 1.43 2.48 1.93; H19 0.47 2.47 2.47; Ru(s) -0.04 -1.82 -0.26; Ru(s) 1.71 0.27 -0.33; Ru(s) -0.33 1.95 0.07; Ru(s) -2.03 -0.14 0.09; Ru(s) 2.59 -2.23 0.11; Ru(s) 3.49 2.35 -0.43; Ru(s) 4.34 -0.13 0.04; Ru(s) 6.03 2.01 0.19; Ru(s) 5.21 4.48 -0.28; Ru(s) 3.19 6.11 0.13; Ru(s) 1.43 3.98 0.14"}}, "notes": ["Whatever has over nine atoms other than H is in a wider cell than the rest. Each energy is taken against its own cell's clean slab."], "run_times": ["a search for a fragment's poses with the learned potential PET-MAD (115 atoms): 1,835 s on 16 vCPUs (Intel Xeon).", "a search for a step's saddles with the learned potential PET-MAD (115 atoms): 565 s on 16 vCPUs (AMD EPYC).", "rev-vdW-DF2 search for a saddle and its ends in our DFT code, with the learned potential PET-MAD choosing the steps (115 atoms): 1,447 s on 16 vCPUs (Intel Xeon).", "rev-vdW-DF2 relaxation of a slab in our DFT code (96 atoms): 107 s on 16 vCPUs (Intel Xeon).", "rev-vdW-DF2 single point on a slab in our DFT code, with a search for lower electronic states, 3 runs (96 to 115 atoms): 45 to 755 s each on 16 vCPUs (AMD EPYC, Intel Xeon).", "r²SCAN+rVV10 single point on a slab in our DFT code, with a search for lower electronic states, 2 runs (96 to 115 atoms): 387 to 422 s each on 16 vCPUs (AMD EPYC, Intel Xeon).", "optB88-vdW single point on a slab in our DFT code, with a search for lower electronic states, 2 runs (96 to 115 atoms): 58 to 118 s each on 16 vCPUs (AMD EPYC, Intel Xeon).", "RPBE single point on a slab in our DFT code, with a search for lower electronic states, 2 runs (96 to 115 atoms): 39 to 101 s each on 16 vCPUs (AMD EPYC, Intel Xeon).", "searches for saddles and their ends with a learned potential, and not DFT (115 atoms): 27 s on one shared H100.", "rev-vdW-DF2 force constants of an adsorbate by finite differences in our DFT code, 4 runs (115 atoms): 1,175 to 2,116 s each on 16 vCPUs (AMD EPYC, Intel Xeon)."]}